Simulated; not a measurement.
{"formula": "Ti2VNi12Al", "space_group": "P-6m2", "property": "magnetic ground state among collinear orders", "method": {"name": "r²SCAN", "program": "dft", "known_error": "On metals of V to Ni other than oxides and halides in our tests, it told rightly whether a magnet has a net moment or is an antiferromagnet in 82 of 96, made strong magnets' net moments 14% too large on average, and gave moments to 13 of 22 that have no magnetic order. Its competing phases and elements may have used any of our builds. Put on one zero, their energies agreed within 0.13 meV per atom in nine of ten, but about one magnetic run in fifty ended in another state."}, "structure": {"cell": {"a": 5.019, "c": 8.161}, "sites": [["Ti", "2g", 0, 0, 0.251], ["V", "1c", "1/3", "2/3", 0], ["Ni", "3j", 0.828, 0.172, 0], ["Ni", "3k", 0.1721, 0.8279, 0.5], ["Ni", "6n", 0.4982, 0.5018, 0.2467], ["Al", "1f", "2/3", "1/3", 0.5]], "relaxed_in": "r²SCAN", "starting_structure": "a calculated one, made by putting other elements into a structure from the Materials Project or the Crystallography Open Database and relaxing it with the learned potential PET-OMat"}, "values": {"magnetic_order": "none", "kind_of_order_is_decided_in_this_method": true, "net_moment_μB_per_formula_unit": 0.0}, "ground_state": {"method": "r²SCAN", "program": "dft", "energy_above_hull_meV_per_atom": 5}, "notes_on_the_results": {"notes": ["No lower state came from starting with parallel or opposed spins."]}}